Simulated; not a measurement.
{"formula": "Rb2TlBaBr5", "space_group": "Cmc2_1", "property": "orbital make-up of the electronic states", "method": {"name": "r²SCAN+rVV10, with Löwdin's projections of the states", "program": "our DFT code", "known_error": "In our tests on 61 crystals, our DFT code and VASP agreed within 0.05 eV on a centre and 1 point on a share nine times in ten, but another choice of orbitals often changes a share by 10 to 60% of itself, and typically moves a centre by 0.1 eV, or by 0.3 for an early metal's d and 0.7 for a metal's p."}, "notes": ["Our DFT code projects the states on free atoms' orbitals, made orthogonal by Löwdin's method, and our own script averages over energy, so counts and shares are approximate.", "A shell's centre is the mean energy of the middle 80% of its filled states, over all its element's atoms, and its marks are the means around their 10% and 90% points. Its count includes its share of the bonds, so a formally empty shell has one too.", "Energies are from the valence-band top, and states are counted down to −17 eV. A shell may have gaps between its marks, so its centre is a mean and needn't be a level. Weight in a distant band can pull a mark far out, and the centre too.", "The shares of the highest filled and the lowest empty state are means over any states that are degenerate with them. Those within 0.3 eV can differ, since a flatter band nearby can outweigh that state.", "The rest of the states lies in shells that aren't named, such as most elements' outer s, or in no orbital, as between the atoms. Most metals' empty p shells aren't projected on, so their neighbours' counts and shares take in part of that weight.", "The empty d shell of Ba is projected on for the shares, and not for the counts.", "The d shell of Ba is wide enough to take in part of the neighbours' states, so its weight in the filled states can be too high.", "These states are calculated without spin–orbit coupling, which would split Ba 5p, Br 4p, Rb 4p and Tl 6p.", "The remaining notes are on the crystal's structure and ground state.", "Without spin–orbit coupling, the gap in r²SCAN+rVV10 of a halide of Tl or Pb is typically about 10% too narrow.", "With spin–orbit coupling a gap in r²SCAN+rVV10 is usually too narrow, so it needn't be nearer the real one than the gap without."], "caution": "The crystal's structure or ground state is in some doubt; see the notes after the results.", "structure": {"cell": {"a": 4.785, "b": 20.09, "c": 15.02}, "sites": [["Rb", "4a", 0, 0.0886, 0], ["Rb", "4a", 0, 0.1296, 0.3658], ["Tl", "4a", 0, 0.4597, 0.2123], ["Ba", "4a", 0, 0.2244, 0.6428], ["Br", "4a", 0, 0.0744, 0.5856], ["Br", "4a", 0, 0.2634, 0.9979], ["Br", "4a", 0, 0.2986, 0.283], ["Br", "4a", 0, 0.3803, 0.6734], ["Br", "4a", 0, 0.4922, 0.9079]], "relaxed_in": "r²SCAN+rVV10", "starting_structure": "a calculated one from the Alexandria database"}, "values": {"filled_shells": {"Rb 4p": {"electrons_per_atom": 6.0, "centre_eV": -10.29, "lower_mark_eV": -10.4, "upper_mark_eV": -10.2}, "Tl 6s": {"electrons_per_atom": 2.0, "centre_eV": -3.89, "lower_mark_eV": -4.9, "upper_mark_eV": -0.3}, "Tl 6p": {"electrons_per_atom": 0.9, "centre_eV": null, "lower_mark_eV": null, "upper_mark_eV": -1.6}, "Ba 5p": {"electrons_per_atom": 6.0, "centre_eV": -12.26, "lower_mark_eV": -13.0, "upper_mark_eV": -12.1}, "Br 4p": {"electrons_per_atom": 5.7, "centre_eV": -2.01, "lower_mark_eV": -2.7, "upper_mark_eV": -1.2}}, "shares_within_0.3_eV_of_the_valence_band_top_percent": {"Br 4p": 74, "Tl 6s": 23, "Ba 5d": 1, "Tl 6p": 1, "the rest": 1}, "shares_within_0.3_eV_of_the_conduction_band_bottom_percent": {"Tl 6p": 69, "Br 4p": 13, "Ba 5d": 5, "the rest": 13}, "shares_of_the_highest_filled_state_percent": {"Br 4p": 75, "Tl 6s": 23, "Ba 5d": 1, "the rest": 1}, "shares_of_the_lowest_empty_state_percent": {"Tl 6p": 73, "Br 4p": 12, "Ba 5d": 4, "the rest": 10}}, "ground_state": {"method": "r²SCAN+rVV10", "program": "our DFT code", "energy_above_hull_meV_per_atom": 87, "magnetic_order": "none"}, "notes_on_the_results": {"notes": ["Part of Tl 6p lies far down, among the s bands, which pull its lower mark down to −14.3 eV, and can pull its centre too, which comes out at −4.13 eV, so neither is given as a value.", "The highest energy at which Rb 4p holds most of the states is −10.17 eV, and the next band begins 5.20 eV above that. The highest energy at which Ba 5p holds most of the states is −12.12 eV, and the next band begins 1.70 eV above that.", "The remaining notes are on the crystal's structure and ground state.", "The crystal's relaxation moved far from the starting structure."]}, "run_times": {"this_property": ["Our DFT code, r²SCAN+rVV10 single point with density of states, 2 runs (18 atoms, 108 k-points, 576-point k-mesh for the density of states): 4.9 to 6.2 min each on 16 vCPUs (Intel Xeon).", "Of these, the runs added for the analysis of the shells (methods run: r²SCAN+rVV10) used 99 vCPU-minutes.", "Of these, the runs added for the analysis of the band edges (methods run: r²SCAN+rVV10) used 79 vCPU-minutes.", "A calculation may also rest on runs that weren't added for it."]}}